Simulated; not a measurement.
{"formula": "BiVO4", "space_group": "I4_1/a", "property": "point defect", "of": {"defect": "O vacancy"}, "method": {"name": "DD-RSH-CAM supercell at one k-point, with the atoms held where r²SCAN left them after a search in PBEsol, and corrected for its size", "program": "VASP 6.6.1, with our DFT code for the band gap and the permittivities, and pydefect 0.10.1 for the correction", "known_error": "Seven anion vacancies' levels were 0.2 eV from measured ones on average."}, "notes": ["Charges from +2 to 0 were calculated, in a supercell of 60 atoms whose images lie 10.0 Å apart. There, at one mean-value k-point, away from Γ, VASP relaxed six defect structures with PBEsol, and then, with r²SCAN, the best at each charge that the defect held. A relaxation stops, often at its first step in the second functional, once it is predicted to gain under 4 meV more in the first or 8 meV in the second, and that gain is counted. One that runs out of steps may have up to 50 meV left. The size correction (after Kumagai and Oba) uses a static permittivity of 67 to 90 by axis.", "Only the nearest neighbours are listed, so longer bonds may be left out.", "The remaining notes are on the crystal's structure and ground state.", "With spin–orbit coupling a gap in r²SCAN is usually too narrow, so it needn't be nearer the real one than the gap without."], "caution": "Some of these results are doubtful; see the notes after them.", "structure": {"origin_choice": 2, "cell": {"a": 5.121, "c": 11.621}, "sites": [["Bi", "4a", 0, 0.25, 0.125], ["V", "4b", 0, 0.25, 0.625], ["O", "16f", 0.1391, 0.0011, 0.7037]], "relaxed_in": "r²SCAN", "starting_structure": "a measured one from the Crystallography Open Database"}, "values": {"host_band_gap_eV": 3.9, "stable_charges": [2, 1, 0], "further_charges_may_be_stable": true, "transition_levels": [{"charges": "+2/+1", "above_valence_band_eV": 1.87, "below_conduction_band_eV": 2.03}, {"charges": "+1/0", "above_valence_band_eV": null, "below_conduction_band_eV": null}]}, "ground_state": {"method": "r²SCAN", "program": "our DFT code", "energy_above_hull_meV_per_atom": 0, "magnetic_order": "none"}, "notes_on_the_results": {"notes": ["VASP then ran DD-RSH-CAM on five of the defect's structures and on the perfect cell, with the atoms held. Those are the states that were stable in r²SCAN or might become so, and the hybrid hasn't tested any other charge. The valence-band top is the perfect cell's highest level, moved by r²SCAN's step from its k-point to the true top, and the gap of 3.9 eV is DD-RSH-CAM's by our DFT code. These values leave out spin–orbit coupling, which narrows the ground state's gap by 0.14 eV. DD-RSH-CAM's share of exact exchange falls from 100% at short range to 16% at long range, which is the inverse of the crystal's electronic permittivity, and is half way between at 0.4 Å. Where a band edge is made of d levels whose shell isn't full, DD-RSH-CAM's gap can be far too wide: by 1 to 3 eV in the monoxides from MnO to NiO (Liu et al., 2020, J. Phys.: Condens. Matter 32, 015502). In our tests it is 0.7 eV too wide in TiO₂, whose shell is empty, and in LiCoO₂, whose cobalt has no moment, it is 6.5 eV where HSE06 gives 4.2.", "As the Fermi level rises through the gap, the defect's charge goes from +2 to +1, then 0. (+2/+1) lies 1.87 eV above the valence-band top and 2.03 eV below the conduction-band bottom. (+1/0) isn't settled: at a charge of 0, a further electron may well be held like the one before it, but this method can't show by how much. It isn't known whether the defect can turn negative.", "Counting from the valence-band top, the study from r²SCAN's energies, in HSE06's gap of 3.3 eV, has (+2/+1) at 2.49 eV; (+1/0) not settled. That puts (+2/+1) 0.80 eV below HSE06's conduction-band bottom.", "At a charge of +2, one O atom nearby moves 2.6 Å, into the empty site (so that the vacancy is then on that atom's site), and then has 1 V at 1.70 Å. At a charge of +1, with one unpaired electron and 90% of the atoms' spin on one V, one O atom nearby moves 2.7 Å, into the empty site (so that the vacancy is then on that atom's site), and then has 1 V at 1.71 Å.", "At a charge of +1, DD-RSH-CAM leaves a force of 1.4 eV/Å, net of any in the perfect cell, on an atom, so that state might gain up to some tenths of an eV by relaxing.", "These further numbers aren't settled. Another state at a charge of 0 isn't counted, since a carrier has a wide orbital, which in so small a cell gains too much by exchange with itself. If it is counted, then by DD-RSH-CAM's own states, at +2, +1 and 0, (+1/0) lies 1.35 eV inside the conduction band. The energy of so spread an electron depends on the cell. At its one k-point, the perfect crystal's lowest empty level lies 0.11 eV above the conduction-band bottom, and the electron gains up to 0.31 eV by exchange with itself.", "The remaining notes are on the crystal's structure and ground state.", "The crystal's relaxation began in space group C2/c with 12 atoms in the primitive cell, and ended within 0.03 Å of the higher symmetry of space group I4_1/a.", "Without spin–orbit coupling, a wide gap in r²SCAN of an oxide of Bi is typically within about 10% of the measured edge of absorption."]}, "run_times": {"this_property": ["Our DFT code, r²SCAN DFPT permittivity and Born charges with their ground state (12 atoms, 128 k-points, further k-points of its own for the field's response): 12 s on 16 vCPUs (AMD EPYC).", "Our DFT code, RPA@r²SCAN dielectric matrix at one q-point with its ground state (12 atoms, 9 k-points, 636 empty bands, 150 eV screening cutoff): 10 s on 16 vCPUs (AMD EPYC).", "Our DFT code, DD-RSH-CAM single point (12 atoms, 75 k-points): 40 s on 16 vCPUs (AMD EPYC).", "Our DFT code, DD-RSH-CAM's screened stand-in single point with band energies (12 atoms, 75 k-points, bands at 5 k-points): 59 s on 16 vCPUs (AMD EPYC).", "Our DFT code, r²SCAN single point (12 atoms, 75 k-points): 6 s on 4 vCPUs (AMD EPYC).", "Our DFT code, HSE06 single point with band energies (12 atoms, 75 k-points, bands at 5 k-points): 73 s on 16 vCPUs (AMD EPYC).", "Our DFT code, r²SCAN single point with band energies (12 atoms, 128 k-points, bands at 4 k-points): 7 s on 4 vCPUs (AMD EPYC).", "Our DFT code, r²SCAN DFPT Γ-point phonons, permittivity and Born charges with their ground state (12 atoms, 128 k-points, further k-points of its own for the field's response): 29 s on 16 vCPUs (AMD EPYC).", "Our DFT code, r²SCAN DFPT Γ-point phonons with their ground state (12 atoms, 432 k-points): 52 s on 16 vCPUs (Intel Xeon).", "pydefect, finite-size charge corrections, 12 runs: 2 to 3 s each on 4 vCPUs, summing to 27 s.", "Its runs, timed or not, include those on the perfect crystal, and the semilocal search for the defect's structures."]}}